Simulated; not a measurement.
{"formula": "Na4ThSe4", "space_group": "C2/m", "property": "electric field gradients and quadrupole couplings", "method": {"name": "r²SCAN+rVV10", "program": "dft", "known_error": "In our tests on 74 crystals, 83 quadrupole couplings of various elements lay typically 10% from the measured ones, and within 25% four times in five, though small ones can be far off."}, "notes": ["The gradients are for atoms at rest. Vzz is the tensor's principal value of largest size. A coupling is the size of eQVzz/h, for the isotope's tabulated quadrupole moment Q (Stone, IAEA, INDC(NDS)-0833, 2021). A site's number counts its element's sites in the structure's order.", "Spin–orbit coupling is left out, which can move the gradients at and beside Th. In our tests it moved some heavy elements' by next to nothing, and Bi's in Bi₂Se₃ by over half.", "We haven't compared a gradient at Th with measurement, so the known error doesn't cover it.", "The remaining notes are on the crystal's structure and ground state.", "The gap in r²SCAN+rVV10 is typically 20 to 30% too narrow, by our tests."], "caution": "Some of these results are doubtful; see the notes after them.", "values": {"sites": {"Na1": {"Vzz_1e21_V_per_m2": 0.75, "asymmetry": 0.3, "Vzz_axis": "towards a neighbouring Se", "isotope": "23Na", "quadrupole_coupling_size_MHz": 1.9, "highest_NQR_line_MHz": 0.963}, "Na2": {"Vzz_1e21_V_per_m2": -0.85, "asymmetry": 0.61, "Vzz_axis": "towards a neighbouring Se", "isotope": "23Na", "quadrupole_coupling_size_MHz": 2.13, "highest_NQR_line_MHz": 1.13}, "Th": {"Vzz_1e21_V_per_m2": 13.9, "asymmetry": 0.95, "isotope": "229Th", "quadrupole_coupling_size_MHz": 1048, "highest_NQR_line_MHz": 280}, "Se1": {"Vzz_1e21_V_per_m2": 1.87, "asymmetry": 0.67}, "Se2": {"Vzz_1e21_V_per_m2": -2.71, "asymmetry": 0.62}}}, "structure": {"cell": {"a": 14.109, "b": 4.314, "c": 10.35, "beta": 122.34}, "sites": [["Na", "4i", 0.2032, 0, 0.8191], ["Na", "4i", 0.3616, 0, 0.6103], ["Th", "2a", 0, 0, 0], ["Se", "4i", 0.2143, 0, 0.2854], ["Se", "4i", 0.4203, 0, 0.1142]], "relaxed_in": "r²SCAN+rVV10", "starting_structure": "a calculated one from the Alexandria database"}, "ground_state": {"method": "r²SCAN+rVV10", "program": "dft", "energy_above_hull_meV_per_atom": 54, "magnetic_order": "none"}, "notes_on_the_results": {"notes": ["Where the asymmetry is near 1, Vzz's sign and axis say little."]}, "run_times": {"this_property": ["r²SCAN+rVV10 single point with electric field gradients (9 atoms, 144 k-points): 38 s on 4 vCPUs (Intel Xeon)."]}}